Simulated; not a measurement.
{"formula": "Ba3Te2", "space_group": "R-3m", "property": "band gap", "method": {"name": "HSE06, without phonons or spin–orbit coupling", "program": "dft", "known_error": "In our tests HSE06 left no gap in two magnets that are measured to have one of about 1 eV or more."}, "notes": ["The calculation keeps the crystal's symmetry, so it could miss a gap that needs orbitals or charges to order, or atoms to pair.", "The remaining notes are on the crystal's structure and ground state.", "r²SCAN+rVV10 can give a metal moments that are too large, or that the real one lacks, and can choose the wrong order."], "caution": "The crystal's structure or ground state is in some doubt; see the notes after the results.", "values": {"band_gap_eV": 0.0}, "structure": {"cell": {"a": 4.891, "c": 36.532}, "sites": [["Ba", "3a", 0, 0, 0], ["Ba", "6c", 0, 0, 0.2213], ["Te", "6c", 0, 0, 0.3897]], "relaxed_in": "r²SCAN+rVV10", "starting_structure": "a calculated one from the Alexandria database"}, "ground_state": {"method": "r²SCAN+rVV10", "program": "dft", "energy_above_hull_meV_per_atom": 60, "band_gap_eV": 0.0, "band_gap_with_spin_orbit_eV": 0.0, "magnetic_order": "ferrimagnetic", "kind_of_order_is_decided_in_this_method": false}, "notes_on_the_results": {"notes": ["The bands touch, cross or nearly do, so any gap is under 0.05 eV.", "The band edges aren't followed once the gap has closed, so how far the bands overlap or have crossed is unknown.", "Neither spin has a gap at the Fermi level in HSE06.", "The remaining notes are on the crystal's structure and ground state.", "The magnetic order is undecided, since the states that were compared may fill their orbitals differently."]}, "run_times": {"this_property": ["HSE06 single point with band energies (5 atoms, 100 k-points, bands at 3 k-points, spin-polarised): 97 s on 16 vCPUs (AMD EPYC)."]}}